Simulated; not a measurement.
{"formula": "Cs2I4O11", "space_group": "P2_1/c", "property": "point defect", "of": {"defect": "O vacancy", "site": ["O", "4e", 0.3975, 0.0349, 0.6078]}, "method": {"name": "r²SCAN supercell at one k-point, searched from several starting structures in PBEsol, corrected for its size, and set against HSE06's band edges", "program": "VASP 6.6.1, with our DFT code for the band edges and the permittivity, and pydefect 0.10.1 for the correction", "known_error": "Seven anion vacancies' levels were 0.6 eV from measured ones on average; formation energies were 0.5 eV off for Schottky and Frenkel pairs, nearly all in halides, and a like calculation of neutral oxygen vacancies was 0.8 eV off."}, "notes": ["Charges from +2 to −2 were calculated, in a supercell of 136 atoms whose images lie 14.8 Å apart. There, at one mean-value k-point, away from Γ, VASP relaxed twelve defect structures with PBEsol, and then, with r²SCAN, the best at each charge that the defect held. A relaxation stops, often at its first step in the second functional, once it is predicted to gain under 4 meV more in the first or 8 meV in the second, and that gain is counted. One that runs out of steps may have up to 50 meV left. The size correction (after Kumagai and Oba) uses a static permittivity of 9 to 34 by axis. Of three sites it is on the one that is lowest at a charge of +2, by 0.00 and 0.33 eV in PBEsol. Its other charges were started only there, and on another site its levels may differ. Of the eleven sites that O has, only three were calculated.", "The remaining notes are on the crystal's structure and ground state.", "The gap in r²SCAN is typically 20 to 30% too narrow, by our tests."], "caution": "Some of these results are doubtful; see the notes after them.", "values": {"host_band_gap_eV": 4.33, "stable_charges": [2, 0], "further_charges_may_be_stable": true, "transition_levels": [{"charges": "+2/0", "above_valence_band_eV": 1.9, "below_conduction_band_eV": 2.43}], "formation_energy_with_fermi_level_at_valence_band_top_eV": {"+2": -2.12, "+1": 0.12, "0": 1.68}, "formation_energy_with_fermi_level_in_mid_gap_eV": 1.68, "growth_for_these_energies": {"chemical_potentials_from_elements_at_0_K_eV": {"O": 0.0}, "in_equilibrium_with": ["solid CsIO₃ from the Materials Project"]}}, "structure": {"cell": {"a": 12.818, "b": 7.474, "c": 16.241, "beta": 121.85}, "sites": [["Cs", "4e", 0.1247, 0.2459, 0.0606], ["Cs", "4e", 0.37, 0.2474, 0.4288], ["I", "4e", 0.009, 0.5166, 0.2343], ["I", "4e", 0.2324, 0.7207, 0.731], ["I", "4e", 0.27, 0.7232, 0.4953], ["I", "4e", 0.4929, 0.037, 0.738], ["O", "4e", 0.0613, 0.7455, 0.7202], ["O", "4e", 0.0776, 0.5317, 0.8936], ["O", "4e", 0.1074, 0.1147, 0.2501], ["O", "4e", 0.1583, 0.6781, 0.6033], ["O", "4e", 0.1635, 0.548, 0.4208], ["O", "4e", 0.2371, 0.5387, 0.2347], ["O", "4e", 0.3286, 0.7066, 0.9201], ["O", "4e", 0.3867, 0.1142, 0.2433], ["O", "4e", 0.3975, 0.0349, 0.6078], ["O", "4e", 0.3979, 0.5791, 0.5774], ["O", "4e", 0.4109, 0.7452, 0.7521]], "relaxed_in": "r²SCAN", "starting_structure": "a measured one from the Crystallography Open Database"}, "ground_state": {"method": "r²SCAN", "program": "our DFT code", "energy_above_hull_meV_per_atom": 0, "magnetic_order": "none"}, "notes_on_the_results": {"notes": ["Aligned by the mean electrostatic potential, HSE06's valence-band top lies 0.59 eV below r²SCAN's, and its conduction-band bottom 0.26 eV above r²SCAN's, whose gap is 3.48 eV with the supercell's settings. These values leave out spin–orbit coupling, which narrows the ground state's gap by 0.07 eV. Unless it is said below, a deep level stays put while those edges move, so its depth changes by that edge's shift.", "The level (+2/0) takes more than one electron at once (negative U), and there the charge +1 lies 0.33 eV higher.", "At a charge of +2, its nearest I (at first 1.80 Å away) moves about 0.5 Å outwards. At a charge of 0, its nearest I (at first 1.80 Å away) moves about 0.1 Å inwards. At a charge of −2, one I atom nearby moves 1.4 Å, into the empty site, and then has 1 O at 1.93 Å.", "By these energies the crystal can't form from I₂ and O₂ at 1000 K and 1 bar (−1.06 eV for I and −1.10 eV for O), so the growth that needs the least of those gases is taken, whether or not it is the best.", "The following capture's numbers are only for information, and aren't settled, since the energy of one of its two charges isn't. At a charge of −1 the defect can capture an electron from the conduction-band bottom, which frees 2.21 eV. The atoms then move, by 14.2 amu^½ Å in mass-weighted distance, and give 1.69 eV to phonons, so the emission peaks at 0.52 eV. Of that relaxation, 0.31 eV is the correction for the cell's size, mostly for the ions' polarisation beyond it. The motion and its forces are only those within the cell. By the forces that set off that motion, the phonons' mean energy is 32 meV, and so the Huang–Rhys factor is 53. That makes the band 0.55 eV wide at half its height in the cold, and 0.74 eV at 300 K. The two states' parabolas cross 0.04 eV up, which is the classical barrier to capture without light. Any error in HSE06's gap passes into these energies. This capture is at the level (−1/−2), 2.12 eV above the valence-band top and 2.21 eV below the conduction-band bottom. That isn't among the levels above, since the state at a charge of −1 misses being stable by 0.37 eV where it comes nearest. In that state, with one unpaired electron and 54% of the atoms' spin on one I, its nearest I (at first 1.80 Å away) moves about 0.4 Å inwards.", "At a charge of −2, but for the move of the conduction-band bottom to HSE06's, electrons are bound hardly more deeply than in the perfect crystal, if at all, and may lie on the host. So that charge isn't counted. Whether a charge more negative than 0 is stable isn't known, since that turns on an energy that this method can't give.", "These numbers aren't settled, and are only for information. With the Fermi level at the valence-band top, the formation energy came out at 4.55 eV at a charge of −1 and 6.67 eV at −2. Counted from the valence-band top, the runs put the level (0/−2) at 2.50 eV.", "With the Fermi level less than 1.06 eV above the valence-band top its energy is below zero, so it would form until it had pushed the Fermi level back.", "Only the nearest neighbours are listed, so longer bonds may be left out. HSE06 often makes so wide a gap too narrow, by a few tenths of an eV or, in the widest, by over 2 eV, so levels may lie further from one edge or both than is given, and one just inside the true gap may be missed. The edges' error also passes into the formation energies of charged states, and of those with a shallow or localised carrier."]}, "run_times": {"this_property": ["Our DFT code, r²SCAN single point (68 atoms, 12 k-points): 31 s on 16 vCPUs (Intel Xeon).", "Our DFT code, HSE06 single point with band energies (68 atoms, 4 k-points, bands at 2 k-points): 6.9 min on 32 vCPUs (Intel Xeon).", "Our DFT code, r²SCAN single point with band energies (68 atoms, 16 k-points, bands at 4 k-points): 35 s on 16 vCPUs (Intel Xeon).", "Our DFT code, r²SCAN DFPT Γ-point phonons, permittivity and Born charges with their ground state (68 atoms, 12 k-points, further k-points of its own for the field's response): 17 min on 16 vCPUs (Intel Xeon).", "pydefect, finite-size charge corrections, 16 runs: 2 to 4 s each on 4 vCPUs, summing to 39 s.", "Its runs, timed or not, include those on the perfect crystal, and any on an element, but not those behind its hull of competing phases."]}}